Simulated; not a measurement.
{"material": "amorphous Al₀.₈Ta₀.₂O₁.₇ on 4H-SiC", "family": "amorphous insulators on GaN and silicon carbide", "design": {"channel": "4H-SiC", "host": "Al", "guest": "Ta", "share": 0.2, "nitrogen": 0}, "what": "one periodic stack of amorphous Al₀.₈Ta₀.₂O₁.₇ and 4H-SiC(0001), with two interfaces", "formula": "Al32Ta8C120H24O80Si120", "method": "Quenched from the melt with the learned potential PET-MAD, and partly relaxed in r²SCAN with the channel's inner planes held. The barriers use this stack's line-up, HSE06 edges for the channel, and dielectric-dependent PBE0 edges for the vibrating glass. The channel is two mirrored halves, whose backs are capped with hydrogen and face each other across a gap.", "check_against_measurements": {"summary": "Barriers for holes were compared with 18 photoemission values from three groups, mostly of simple oxides on GaN. A change of insulator within one group's values was 0.63 eV off, against 1.03 eV for predicting no change, but among the metal oxides alone it was hardly better than predicting no change. Barriers for electrons failed the same check (1.6 eV off, no better than no change), and oxynitrides, the interface's own dipole and the other properties are unchecked.", "properties": {"barrier for holes": {"bar": "missed, with an error in a change of 0.63 eV, where 0.5 was allowed and predicting no change gives 1.03", "least_change_taken_as_resolved": "0.65 eV"}}, "failed": {"barrier for electrons": "an error in a change of 1.63 eV, against a bar of 0.50 and 1.60 for predicting no change"}}, "known_limit": "Against 12 measured cases on GaN and SiC, ten of this method's conduction edges were within about 0.8 eV, as often high as low. MgO's was about 3 eV too low, and that of an oxide of Al and Ti 1.5 eV too high. So a change in the barrier for electrons between insulators was no better than predicting none.", "caveats": ["By our own rule, a cell is partly crystallised if its cations' strongest Bragg peak is over half a perfect crystal's. Glassy ones have 0.15 to 0.4 of it, and some lie between.", "The hybrid's gaps of these glasses can miss those of real films by about 2 eV either way. Silica's is 9.9 eV against a measured 8.9 (Afanas'ev and Stesmans, 2000), and MgO's barriers on GaN are 2.3 eV for holes and 0.1 for electrons, against a measured 1.2 and 2.8 (Supardan and colleagues, 2019)."], "against_photoemission": "This very pair wasn't compared. In the check's Al₂O₃ on 4H-SiC, the insulator's conduction edge over the channel's valence edge is 0.82 eV below one group's measured value, and the barrier for holes is 0.71 eV above one group's measured value. This design may miss by another amount.", "quench_ps": 13.8, "partly_crystallised": false, "strongest_bragg_peak_of_the_cations": 0.444, "barriers_ev": {"electrons": 1.933, "holes": 2.023}, "r2scan_gap_at_one_k_point_ev": 2.605, "largest_force_left_ev_angstrom": 0.075, "structure_from_learned_potential": {"lattice_angstrom": [[9.228, 5.328, 0.0], [-9.228, 5.328, 0.0], [0.0, 0.0, 45.454]], "sites_fractional": [["Si", 0.0032, 0.5052, 0.6035], ["Si", 0.1706, 0.833, 0.6038], ["Si", 0.0029, 0.0104, 0.6057], ["Si", 0.1639, 0.3379, 0.6034], ["Si", 0.3409, 0.6768, 0.6041], ["Si", 0.3302, 0.1661, 0.6033], ["Si", 0.5005, 0.5042, 0.6022], ["Si", 0.6725, 0.8376, 0.6032], ["Si", 0.5052, 0.0092, 0.603], ["Si", 0.6692, 0.3388, 0.6002], ["Si", 0.8319, 0.6712, 0.6034], ["Si", 0.8361, 0.1727, 0.6013], ["C", 0.1705, 0.6697, 0.5892], ["C", 0.3349, 0.0019, 0.5897], ["C", 0.1684, 0.1716, 0.5895], ["C", 0.3339, 0.5053, 0.5902], ["C", 0.5067, 0.8423, 0.5898], ["C", 0.4984, 0.3342, 0.5892], ["C", 0.6668, 0.6698, 0.5883], ["C", 0.8367, 0.005, 0.5893], ["C", 0.669, 0.1715, 0.5883], ["C", 0.8362, 0.506, 0.5892], ["C", 0.0037, 0.8396, 0.5917], ["C", 0.0, 0.3385, 0.5883], ["Si", 0.1673, 0.667, 0.5478], ["Si", 0.3332, 0.9998, 0.5477], ["Si", 0.1667, 0.1672, 0.5479], ["Si", 0.3331, 0.501, 0.548], ["Si", 0.5012, 0.8349, 0.5479], ["Si", 0.4991, 0.3332, 0.5474], ["Si", 0.6666, 0.6673, 0.5473], ["Si", 0.8342, 0.0006, 0.5477], ["Si", 0.6669, 0.1669, 0.5469], ["Si", 0.8342, 0.5014, 0.5475], ["Si", 0.0008, 0.8349, 0.5486], ["Si", 0.0001, 0.3344, 0.5473], ["C", 0.1667, 0.5, 0.5338], ["C", 0.3333, 0.8333, 0.5338], ["C", 0.1667, 1.0, 0.5338], ["C", 0.3333, 0.3333, 0.5338], ["C", 0.5, 0.6667, 0.5338], ["C", 0.5, 0.1667, 0.5338], ["C", 0.6667, 0.5, 0.5338], ["C", 0.8333, 0.8333, 0.5338], ["C", 0.6667, 1.0, 0.5338], ["C", 0.8333, 0.3333, 0.5338], ["C", 0.0, 0.6667, 0.5338], ["C", 0.0, 0.1667, 0.5338], ["Si", 0.1667, 0.5, 0.4921], ["Si", 0.3333, 0.8333, 0.4921], ["Si", 0.1667, 1.0, 0.4921], ["Si", 0.3333, 0.3333, 0.4921], ["Si", 0.5, 0.6667, 0.4921], ["Si", 0.5, 0.1667, 0.4921], ["Si", 0.6667, 0.5, 0.4921], ["Si", 0.8333, 0.8333, 0.4921], ["Si", 0.6667, 1.0, 0.4921], ["Si", 0.8333, 0.3333, 0.4921], ["Si", 0.0, 0.6667, 0.4921], ["Si", 0.0, 0.1667, 0.4921], ["C", 0.1667, 0.6667, 0.4782], ["C", 0.3333, 0.0, 0.4782], ["C", 0.1667, 0.1667, 0.4782], ["C", 0.3333, 0.5, 0.4782], ["C", 0.5, 0.8333, 0.4782], ["C", 0.5, 0.3333, 0.4782], ["C", 0.6667, 0.6667, 0.4782], ["C", 0.8333, 0.0, 0.4782], ["C", 0.6667, 0.1667, 0.4782], ["C", 0.8333, 0.5, 0.4782], ["C", 0.0, 0.8333, 0.4782], ["C", 0.0, 0.3333, 0.4782], ["Si", 0.1667, 0.6667, 0.4367], ["Si", 0.3333, 0.0, 0.4367], ["Si", 0.1667, 0.1667, 0.4367], ["Si", 0.3333, 0.5, 0.4367], ["Si", 0.5, 0.8333, 0.4367], ["Si", 0.5, 0.3333, 0.4367], ["Si", 0.6667, 0.6667, 0.4367], ["Si", 0.8333, 0.0, 0.4367], ["Si", 0.6667, 0.1667, 0.4367], ["Si", 0.8333, 0.5, 0.4367], ["Si", 0.0, 0.8333, 0.4367], ["Si", 0.0, 0.3333, 0.4367], ["C", 1.0, 0.5, 0.423], ["C", 0.1667, 0.8333, 0.423], ["C", 0.0, 0.0, 0.423], ["C", 0.1667, 0.3333, 0.423], ["C", 0.3333, 0.6667, 0.423], ["C", 0.3333, 0.1667, 0.423], ["C", 0.5, 0.5, 0.423], ["C", 0.6667, 0.8333, 0.423], ["C", 0.5, 1.0, 0.423], ["C", 0.6667, 0.3333, 0.423], ["C", 0.8333, 0.6667, 0.423], ["C", 0.8333, 0.1667, 0.423], ["Si", 1.0, 0.5, 0.3813], ["Si", 0.1667, 0.8333, 0.3813], ["Si", 0.0, 0.0, 0.3813], ["Si", 0.1667, 0.3333, 0.3813], ["Si", 0.3333, 0.6667, 0.3813], ["Si", 0.3333, 0.1667, 0.3813], ["Si", 0.5, 0.5, 0.3813], ["Si", 0.6667, 0.8333, 0.3813], ["Si", 0.5, 1.0, 0.3813], ["Si", 0.6667, 0.3333, 0.3813], ["Si", 0.8333, 0.6667, 0.3813], ["Si", 0.8333, 0.1667, 0.3813], ["C", 0.1667, 0.6667, 0.3675], ["C", 0.3333, 0.0, 0.3675], ["C", 0.1667, 0.1667, 0.3675], ["C", 0.3333, 0.5, 0.3675], ["C", 0.5, 0.8333, 0.3675], ["C", 0.5, 0.3333, 0.3675], ["C", 0.6667, 0.6667, 0.3675], ["C", 0.8333, 0.0, 0.3675], ["C", 0.6667, 0.1667, 0.3675], ["C", 0.8333, 0.5, 0.3675], ["C", 0.0, 0.8333, 0.3675], ["C", 0.0, 0.3333, 0.3675], ["H", 0.1667, 0.6667, 0.3439], ["H", 0.3333, 0.0, 0.3439], ["H", 0.1667, 0.1667, 0.3439], ["H", 0.3333, 0.5, 0.3439], ["H", 0.5, 0.8333, 0.3439], ["H", 0.5, 0.3333, 0.3439], ["H", 0.6667, 0.6667, 0.3439], ["H", 0.8333, 0.0, 0.3439], ["H", 0.6667, 0.1667, 0.3439], ["H", 0.8333, 0.5, 0.3439], ["H", 0.0, 0.8333, 0.3439], ["H", 0.0, 0.3333, 0.3439], ["Si", 0.0011, 0.4993, 0.0015], ["Si", 0.1628, 0.8296, 0.9986], ["Si", 0.0001, 0.9994, 0.9993], ["Si", 0.1606, 0.3283, 0.9991], ["Si", 0.3327, 0.6673, 0.9987], ["Si", 0.3313, 0.1665, 0.0003], ["Si", 0.5003, 0.4962, 0.0005], ["Si", 0.6625, 0.8314, 0.9996], ["Si", 0.4968, 0.9965, 0.0008], ["Si", 0.6614, 0.3265, 0.0009], ["Si", 0.8305, 0.6669, 0.0007], ["Si", 0.8321, 0.1716, 0.0013], ["C", 0.167, 0.6674, 0.0137], ["C", 0.3288, 0.9974, 0.0129], ["C", 0.1638, 0.1647, 0.0135], ["C", 0.3313, 0.4968, 0.0117], ["C", 0.4978, 0.8308, 0.0141], ["C", 0.4987, 0.3315, 0.0146], ["C", 0.664, 0.6648, 0.0141], ["C", 0.8327, 0.0006, 0.0121], ["C", 0.6638, 0.1644, 0.0153], ["C", 0.8301, 0.4982, 0.0127], ["C", 0.9977, 0.8325, 0.0134], ["C", 0.0003, 0.3331, 0.0149], ["Si", 0.1674, 0.6675, 0.0553], ["Si", 0.3322, 0.9992, 0.055], ["Si", 0.1658, 0.1662, 0.0553], ["Si", 0.3328, 0.4994, 0.0547], ["Si", 0.4995, 0.8327, 0.0554], ["Si", 0.4998, 0.333, 0.0559], ["Si", 0.666, 0.6662, 0.0556], ["Si", 0.8333, 0.0001, 0.0549], ["Si", 0.6661, 0.1663, 0.0561], ["Si", 0.8326, 0.4997, 0.0553], ["Si", 0.9999, 0.8336, 0.0553], ["Si", 0.0004, 0.3333, 0.0559], ["C", 0.1667, 0.5, 0.0691], ["C", 0.3333, 0.8333, 0.0691], ["C", 0.1667, 1.0, 0.0691], ["C", 0.3333, 0.3333, 0.0691], ["C", 0.5, 0.6667, 0.0691], ["C", 0.5, 0.1667, 0.0691], ["C", 0.6667, 0.5, 0.0691], ["C", 0.8333, 0.8333, 0.0691], ["C", 0.6667, 1.0, 0.0691], ["C", 0.8333, 0.3333, 0.0691], ["C", 0.0, 0.6667, 0.0691], ["C", 0.0, 0.1667, 0.0691], ["Si", 0.1667, 0.5, 0.1108], ["Si", 0.3333, 0.8333, 0.1108], ["Si", 0.1667, 1.0, 0.1108], ["Si", 0.3333, 0.3333, 0.1108], ["Si", 0.5, 0.6667, 0.1108], ["Si", 0.5, 0.1667, 0.1108], ["Si", 0.6667, 0.5, 0.1108], ["Si", 0.8333, 0.8333, 0.1108], ["Si", 0.6667, 1.0, 0.1108], ["Si", 0.8333, 0.3333, 0.1108], ["Si", 0.0, 0.6667, 0.1108], ["Si", 0.0, 0.1667, 0.1108], ["C", 0.1667, 0.6667, 0.1247], ["C", 0.3333, 0.0, 0.1247], ["C", 0.1667, 0.1667, 0.1247], ["C", 0.3333, 0.5, 0.1247], ["C", 0.5, 0.8333, 0.1247], ["C", 0.5, 0.3333, 0.1247], ["C", 0.6667, 0.6667, 0.1247], ["C", 0.8333, 0.0, 0.1247], ["C", 0.6667, 0.1667, 0.1247], ["C", 0.8333, 0.5, 0.1247], ["C", 0.0, 0.8333, 0.1247], ["C", 0.0, 0.3333, 0.1247], ["Si", 0.1667, 0.6667, 0.1662], ["Si", 0.3333, 0.0, 0.1662], ["Si", 0.1667, 0.1667, 0.1662], ["Si", 0.3333, 0.5, 0.1662], ["Si", 0.5, 0.8333, 0.1662], ["Si", 0.5, 0.3333, 0.1662], ["Si", 0.6667, 0.6667, 0.1662], ["Si", 0.8333, 0.0, 0.1662], ["Si", 0.6667, 0.1667, 0.1662], ["Si", 0.8333, 0.5, 0.1662], ["Si", 0.0, 0.8333, 0.1662], ["Si", 0.0, 0.3333, 0.1662], ["C", 1.0, 0.5, 0.1799], ["C", 0.1667, 0.8333, 0.1799], ["C", 0.0, 0.0, 0.1799], ["C", 0.1667, 0.3333, 0.1799], ["C", 0.3333, 0.6667, 0.1799], ["C", 0.3333, 0.1667, 0.1799], ["C", 0.5, 0.5, 0.1799], ["C", 0.6667, 0.8333, 0.1799], ["C", 0.5, 1.0, 0.1799], ["C", 0.6667, 0.3333, 0.1799], ["C", 0.8333, 0.6667, 0.1799], ["C", 0.8333, 0.1667, 0.1799], ["Si", 1.0, 0.5, 0.2216], ["Si", 0.1667, 0.8333, 0.2216], ["Si", 0.0, 0.0, 0.2216], ["Si", 0.1667, 0.3333, 0.2216], ["Si", 0.3333, 0.6667, 0.2216], ["Si", 0.3333, 0.1667, 0.2216], ["Si", 0.5, 0.5, 0.2216], ["Si", 0.6667, 0.8333, 0.2216], ["Si", 0.5, 1.0, 0.2216], ["Si", 0.6667, 0.3333, 0.2216], ["Si", 0.8333, 0.6667, 0.2216], ["Si", 0.8333, 0.1667, 0.2216], ["C", 0.1667, 0.6667, 0.2355], ["C", 0.3333, 0.0, 0.2355], ["C", 0.1667, 0.1667, 0.2355], ["C", 0.3333, 0.5, 0.2355], ["C", 0.5, 0.8333, 0.2355], ["C", 0.5, 0.3333, 0.2355], ["C", 0.6667, 0.6667, 0.2355], ["C", 0.8333, 0.0, 0.2355], ["C", 0.6667, 0.1667, 0.2355], ["C", 0.8333, 0.5, 0.2355], ["C", 0.0, 0.8333, 0.2355], ["C", 0.0, 0.3333, 0.2355], ["H", 0.1667, 0.6667, 0.259], ["H", 0.3333, 0.0, 0.259], ["H", 0.1667, 0.1667, 0.259], ["H", 0.3333, 0.5, 0.259], ["H", 0.5, 0.8333, 0.259], ["H", 0.5, 0.3333, 0.259], ["H", 0.6667, 0.6667, 0.259], ["H", 0.8333, 0.0, 0.259], ["H", 0.6667, 0.1667, 0.259], ["H", 0.8333, 0.5, 0.259], ["H", 0.0, 0.8333, 0.259], ["H", 0.0, 0.3333, 0.259], ["O", 0.1388, 0.8172, 0.9627], ["Al", 0.1961, 0.4321, 0.7068], ["O", 0.6797, 0.5295, 0.6849], ["Al", 0.7007, 0.369, 0.8934], ["O", 0.8229, 0.4982, 0.8095], ["O", 0.0455, 0.7024, 0.6914], ["O", 0.9499, 0.8028, 0.9089], ["O", 0.4726, 0.1653, 0.7353], ["O", 0.2482, 0.6177, 0.7876], ["O", 0.7818, 0.5462, 0.8762], ["O", 0.4651, 0.2842, 0.6843], ["O", 0.8524, 0.3989, 0.9151], ["O", 0.8457, 0.7417, 0.7866], ["O", 0.3375, 0.1913, 0.9649], ["Al", 0.8573, 0.4889, 0.8473], ["O", 0.6482, 0.6638, 0.9097], ["O", 0.7555, 0.1877, 0.8056], ["Al", 0.3303, 0.9776, 0.6611], ["O", 0.7469, 0.5526, 0.7367], ["Al", 0.3827, 0.5645, 0.7762], ["O", 0.5633, 0.284, 0.7916], ["O", 0.7534, 0.3172, 0.7472], ["O", 0.3433, 0.384, 0.7883], ["O", 0.2227, 0.1699, 0.9127], ["O", 0.6259, 0.0202, 0.7272], ["Al", 0.4634, 0.6798, 0.8341], ["Al", 0.7297, 0.1585, 0.8431], ["O", 0.0678, 0.2133, 0.8176], ["O", 0.1783, 0.2724, 0.6895], ["Ta", 0.6285, 0.3741, 0.719], ["O", 0.8306, 0.1806, 0.638], ["O", 0.8258, 0.1967, 0.9657], ["Al", 0.1145, 0.6404, 0.6656], ["O", 0.5266, 0.4931, 0.963], ["O", 0.7043, 0.2629, 0.6921], ["O", 0.8872, 0.1267, 0.7558], ["Ta", 0.9886, 0.3719, 0.9334], ["O", 0.9651, 0.1869, 0.9181], ["O", 0.6327, 0.7189, 0.8484], ["Al", 0.0013, 0.1846, 0.66], ["O", 0.344, 0.2909, 0.8483], ["O", 0.6654, 0.3314, 0.6372], ["O", 0.6863, 0.8326, 0.6388], ["O", 0.0142, 0.9956, 0.9614], ["O", 0.3848, 0.8106, 0.9027], ["O", 0.2822, 0.514, 0.7417], ["Ta", 0.4095, 0.2542, 0.7691], ["Al", 0.2075, 0.692, 0.8204], ["Al", 0.9552, 0.0686, 0.8454], ["O", 0.5348, 0.312, 0.9099], ["O", 0.1933, 0.8271, 0.6404], ["Al", 0.251, 0.3469, 0.8239], ["O", 0.6207, 0.0029, 0.8629], ["O", 0.8324, 0.9803, 0.8145], ["O", 0.8828, 0.1425, 0.6902], ["O", 0.1378, 0.3278, 0.6383], ["O", 0.8801, 0.7643, 0.8401], ["O", 0.8372, 0.944, 0.8803], ["Al", 0.7515, 0.3363, 0.7872], ["O", 0.828, 0.6855, 0.9634], ["Al", 0.0952, 0.1595, 0.9375], ["O", 0.3354, 0.6723, 0.9633], ["Al", 0.2785, 0.1934, 0.6771], ["Al", 0.689, 0.1933, 0.6566], ["O", 0.1335, 0.3055, 0.963], ["Ta", 0.0917, 0.5103, 0.7581], ["O", 0.3765, 0.7899, 0.8392], ["O", 0.815, 0.6707, 0.6387], ["O", 0.2996, 0.5194, 0.8356], ["O", 0.5075, 0.4987, 0.6382], ["O", 0.0244, 0.3893, 0.7226], ["O", 0.5408, 0.6926, 0.7965], ["Al", 0.1874, 0.8967, 0.7664], ["Al", 0.7408, 0.7847, 0.8129], ["O", 0.7286, 0.3091, 0.8585], ["Al", 0.7874, 0.0739, 0.8915], ["Al", 0.9957, 0.8237, 0.9453], ["Al", 0.4915, 0.3176, 0.9458], ["O", 0.0033, 0.0375, 0.6411], ["O", 0.1573, 0.5138, 0.9164], ["Al", 0.4348, 0.9105, 0.8708], ["O", 0.2151, 0.0112, 0.6874], ["O", 0.9834, 0.3687, 0.784], ["Al", 0.5761, 0.407, 0.6575], ["O", 0.362, 0.0273, 0.87], ["O", 0.3582, 0.7033, 0.6391], ["Ta", 0.2739, 0.1382, 0.8745], ["O", 0.0956, 0.0387, 0.858], ["O", 0.5546, 0.718, 0.6882], ["O", 0.0421, 0.6137, 0.8408], ["O", 0.3135, 0.87, 0.7487], ["Al", 0.0502, 0.8589, 0.7012], ["O", 0.3219, 0.1445, 0.64], ["O", 0.0059, 0.4919, 0.9662], ["Al", 0.6541, 0.1427, 0.9483], ["Al", 0.4476, 0.9857, 0.7256], ["Ta", 0.7952, 0.7448, 0.8801], ["Al", 0.41, 0.738, 0.6765], ["Al", 0.9541, 0.7002, 0.8126], ["O", 0.0086, 0.5154, 0.639], ["Al", 0.8904, 0.6966, 0.7527], ["O", 0.8785, 0.8439, 0.6919], ["O", 0.1399, 0.8021, 0.8013], ["O", 0.2334, 0.5896, 0.6862], ["Ta", 0.7189, 0.7242, 0.6702], ["O", 0.6814, 0.1197, 0.913], ["O", 0.5152, 0.042, 0.6403], ["Al", 0.9096, 0.1625, 0.7938], ["O", 0.3994, 0.8997, 0.6879], ["O", 0.0006, 0.6163, 0.7596], ["O", 0.0403, 0.8609, 0.7404], ["O", 0.507, 0.0028, 0.9655], ["Al", 0.2938, 0.6837, 0.9275], ["O", 0.6369, 0.3001, 0.9642], ["O", 0.8908, 0.1841, 0.8605], ["O", 0.247, 0.0781, 0.7764], ["Al", 0.6593, 0.6684, 0.947], ["O", 0.4753, 0.3952, 0.7379], ["O", 0.6574, 0.8122, 0.9642], ["Ta", 0.81, 0.1798, 0.7248]]}, "structure_after_r2scan": {"lattice_angstrom": [[9.228, 5.328, 0.0], [-9.228, 5.328, 0.0], [0.0, 0.0, 45.454]], "sites_fractional": [["Si", 0.003, 0.5034, 0.6033], ["Si", 0.1698, 0.8319, 0.6035], ["Si", 0.0011, 0.0065, 0.6049], ["Si", 0.1623, 0.3343, 0.6037], ["Si", 0.3382, 0.674, 0.6041], ["Si", 0.3292, 0.1642, 0.6034], ["Si", 0.5, 0.5019, 0.6023], ["Si", 0.6712, 0.8347, 0.6033], ["Si", 0.5034, 0.0069, 0.6028], ["Si", 0.669, 0.3373, 0.6001], ["Si", 0.8314, 0.6692, 0.6031], ["Si", 0.8343, 0.1699, 0.6009], ["C", 0.1696, 0.6683, 0.589], ["C", 0.3341, 0.0008, 0.5895], ["C", 0.1677, 0.1695, 0.5894], ["C", 0.3326, 0.5028, 0.5906], ["C", 0.505, 0.8396, 0.5901], ["C", 0.4981, 0.3325, 0.5892], ["C", 0.6658, 0.6676, 0.5882], ["C", 0.8348, 0.0026, 0.589], ["C", 0.6679, 0.1698, 0.5882], ["C", 0.8357, 0.5042, 0.5891], ["C", 0.0026, 0.8372, 0.5913], ["C", 0.9992, 0.3363, 0.5884], ["Si", 0.1672, 0.6667, 0.5477], ["Si", 0.3332, 0.9997, 0.5477], ["Si", 0.1667, 0.167, 0.548], ["Si", 0.3328, 0.5005, 0.5482], ["Si", 0.5009, 0.8345, 0.548], ["Si", 0.4989, 0.3329, 0.5475], ["Si", 0.6664, 0.6669, 0.5474], ["Si", 0.8338, 0.0002, 0.5477], ["Si", 0.6668, 0.1666, 0.5469], ["Si", 0.8341, 0.5011, 0.5475], ["Si", 0.0006, 0.8343, 0.5485], ["Si", 0.0001, 0.334, 0.5474], ["C", 0.1667, 0.5, 0.5338], ["C", 0.3333, 0.8333, 0.5338], ["C", 0.1667, 1.0, 0.5338], ["C", 0.3333, 0.3333, 0.5338], ["C", 0.5, 0.6667, 0.5338], ["C", 0.5, 0.1667, 0.5338], ["C", 0.6667, 0.5, 0.5338], ["C", 0.8333, 0.8333, 0.5338], ["C", 0.6667, 1.0, 0.5338], ["C", 0.8333, 0.3333, 0.5338], ["C", 0.0, 0.6667, 0.5338], ["C", 0.0, 0.1667, 0.5338], ["Si", 0.1667, 0.5, 0.4921], ["Si", 0.3333, 0.8333, 0.4921], ["Si", 0.1667, 1.0, 0.4921], ["Si", 0.3333, 0.3333, 0.4921], ["Si", 0.5, 0.6667, 0.4921], ["Si", 0.5, 0.1667, 0.4921], ["Si", 0.6667, 0.5, 0.4921], ["Si", 0.8333, 0.8333, 0.4921], ["Si", 0.6667, 1.0, 0.4921], ["Si", 0.8333, 0.3333, 0.4921], ["Si", 0.0, 0.6667, 0.4921], ["Si", 0.0, 0.1667, 0.4921], ["C", 0.1667, 0.6667, 0.4782], ["C", 0.3333, 0.0, 0.4782], ["C", 0.1667, 0.1667, 0.4782], ["C", 0.3333, 0.5, 0.4782], ["C", 0.5, 0.8333, 0.4782], ["C", 0.5, 0.3333, 0.4782], ["C", 0.6667, 0.6667, 0.4782], ["C", 0.8333, 0.0, 0.4782], ["C", 0.6667, 0.1667, 0.4782], ["C", 0.8333, 0.5, 0.4782], ["C", 0.0, 0.8333, 0.4782], ["C", 0.0, 0.3333, 0.4782], ["Si", 0.1667, 0.6667, 0.4367], ["Si", 0.3333, 0.0, 0.4367], ["Si", 0.1667, 0.1667, 0.4367], ["Si", 0.3333, 0.5, 0.4367], ["Si", 0.5, 0.8333, 0.4367], ["Si", 0.5, 0.3333, 0.4367], ["Si", 0.6667, 0.6667, 0.4367], ["Si", 0.8333, 0.0, 0.4367], ["Si", 0.6667, 0.1667, 0.4367], ["Si", 0.8333, 0.5, 0.4367], ["Si", 0.0, 0.8333, 0.4367], ["Si", 0.0, 0.3333, 0.4367], ["C", 1.0, 0.5, 0.423], ["C", 0.1667, 0.8333, 0.423], ["C", 0.0, 0.0, 0.423], ["C", 0.1667, 0.3333, 0.423], ["C", 0.3333, 0.6667, 0.423], ["C", 0.3333, 0.1667, 0.423], ["C", 0.5, 0.5, 0.423], ["C", 0.6667, 0.8333, 0.423], ["C", 0.5, 1.0, 0.423], ["C", 0.6667, 0.3333, 0.423], ["C", 0.8333, 0.6667, 0.423], ["C", 0.8333, 0.1667, 0.423], ["Si", 1.0, 0.5, 0.3813], ["Si", 0.1667, 0.8333, 0.3813], ["Si", 0.0, 0.0, 0.3813], ["Si", 0.1667, 0.3333, 0.3813], ["Si", 0.3333, 0.6667, 0.3813], ["Si", 0.3333, 0.1667, 0.3813], ["Si", 0.5, 0.5, 0.3813], ["Si", 0.6667, 0.8333, 0.3813], ["Si", 0.5, 1.0, 0.3813], ["Si", 0.6667, 0.3333, 0.3813], ["Si", 0.8333, 0.6667, 0.3813], ["Si", 0.8333, 0.1667, 0.3813], ["C", 0.1667, 0.6667, 0.3675], ["C", 0.3333, 0.0, 0.3675], ["C", 0.1667, 0.1667, 0.3675], ["C", 0.3333, 0.5, 0.3675], ["C", 0.5, 0.8333, 0.3675], ["C", 0.5, 0.3333, 0.3675], ["C", 0.6667, 0.6667, 0.3675], ["C", 0.8333, 0.0, 0.3675], ["C", 0.6667, 0.1667, 0.3675], ["C", 0.8333, 0.5, 0.3675], ["C", 0.0, 0.8333, 0.3675], ["C", 0.0, 0.3333, 0.3675], ["H", 0.1667, 0.6667, 0.3439], ["H", 0.3333, 0.0, 0.3439], ["H", 0.1667, 0.1667, 0.3439], ["H", 0.3333, 0.5, 0.3439], ["H", 0.5, 0.8333, 0.3439], ["H", 0.5, 0.3333, 0.3439], ["H", 0.6667, 0.6667, 0.3439], ["H", 0.8333, 0.0, 0.3439], ["H", 0.6667, 0.1667, 0.3439], ["H", 0.8333, 0.5, 0.3439], ["H", 0.0, 0.8333, 0.3439], ["H", 0.0, 0.3333, 0.3439], ["Si", 0.0019, 0.4976, 0.001], ["Si", 0.1636, 0.8284, 0.9988], ["Si", 0.0004, 0.9972, 0.9994], ["Si", 0.161, 0.3263, 0.9993], ["Si", 0.3329, 0.6648, 0.9987], ["Si", 0.332, 0.1655, 0.0002], ["Si", 0.5008, 0.4946, 0.0003], ["Si", 0.6626, 0.8293, 0.9992], ["Si", 0.4973, 0.9951, 0.0005], ["Si", 0.6623, 0.325, 0.0008], ["Si", 0.8313, 0.6654, 0.0007], ["Si", 0.8324, 0.1696, 0.0012], ["C", 0.1673, 0.6656, 0.0136], ["C", 0.3299, 0.9967, 0.0129], ["C", 0.1642, 0.1629, 0.0136], ["C", 0.3319, 0.495, 0.0118], ["C", 0.4981, 0.8294, 0.0138], ["C", 0.4995, 0.3304, 0.0145], ["C", 0.6645, 0.6633, 0.014], ["C", 0.8328, 0.9988, 0.012], ["C", 0.6643, 0.1628, 0.0152], ["C", 0.8312, 0.4969, 0.0125], ["C", 0.9982, 0.831, 0.0137], ["C", 0.0004, 0.3316, 0.0149], ["Si", 0.1674, 0.667, 0.0551], ["Si", 0.3323, 0.999, 0.0549], ["Si", 0.1658, 0.1658, 0.0553], ["Si", 0.3329, 0.499, 0.0546], ["Si", 0.4995, 0.8325, 0.0551], ["Si", 0.5, 0.3328, 0.0557], ["Si", 0.6659, 0.6659, 0.0555], ["Si", 0.8333, 0.9997, 0.0548], ["Si", 0.6661, 0.166, 0.0559], ["Si", 0.8327, 0.4993, 0.0551], ["Si", 0.9999, 0.8332, 0.0553], ["Si", 0.0004, 0.333, 0.0558], ["C", 0.1667, 0.5, 0.0691], ["C", 0.3333, 0.8333, 0.0691], ["C", 0.1667, 1.0, 0.0691], ["C", 0.3333, 0.3333, 0.0691], ["C", 0.5, 0.6667, 0.0691], ["C", 0.5, 0.1667, 0.0691], ["C", 0.6667, 0.5, 0.0691], ["C", 0.8333, 0.8333, 0.0691], ["C", 0.6667, 1.0, 0.0691], ["C", 0.8333, 0.3333, 0.0691], ["C", 0.0, 0.6667, 0.0691], ["C", 0.0, 0.1667, 0.0691], ["Si", 0.1667, 0.5, 0.1108], ["Si", 0.3333, 0.8333, 0.1108], ["Si", 0.1667, 1.0, 0.1108], ["Si", 0.3333, 0.3333, 0.1108], ["Si", 0.5, 0.6667, 0.1108], ["Si", 0.5, 0.1667, 0.1108], ["Si", 0.6667, 0.5, 0.1108], ["Si", 0.8333, 0.8333, 0.1108], ["Si", 0.6667, 1.0, 0.1108], ["Si", 0.8333, 0.3333, 0.1108], ["Si", 0.0, 0.6667, 0.1108], ["Si", 0.0, 0.1667, 0.1108], ["C", 0.1667, 0.6667, 0.1247], ["C", 0.3333, 0.0, 0.1247], ["C", 0.1667, 0.1667, 0.1247], ["C", 0.3333, 0.5, 0.1247], ["C", 0.5, 0.8333, 0.1247], ["C", 0.5, 0.3333, 0.1247], ["C", 0.6667, 0.6667, 0.1247], ["C", 0.8333, 0.0, 0.1247], ["C", 0.6667, 0.1667, 0.1247], ["C", 0.8333, 0.5, 0.1247], ["C", 0.0, 0.8333, 0.1247], ["C", 0.0, 0.3333, 0.1247], ["Si", 0.1667, 0.6667, 0.1662], ["Si", 0.3333, 0.0, 0.1662], ["Si", 0.1667, 0.1667, 0.1662], ["Si", 0.3333, 0.5, 0.1662], ["Si", 0.5, 0.8333, 0.1662], ["Si", 0.5, 0.3333, 0.1662], ["Si", 0.6667, 0.6667, 0.1662], ["Si", 0.8333, 0.0, 0.1662], ["Si", 0.6667, 0.1667, 0.1662], ["Si", 0.8333, 0.5, 0.1662], ["Si", 0.0, 0.8333, 0.1662], ["Si", 0.0, 0.3333, 0.1662], ["C", 1.0, 0.5, 0.1799], ["C", 0.1667, 0.8333, 0.1799], ["C", 0.0, 0.0, 0.1799], ["C", 0.1667, 0.3333, 0.1799], ["C", 0.3333, 0.6667, 0.1799], ["C", 0.3333, 0.1667, 0.1799], ["C", 0.5, 0.5, 0.1799], ["C", 0.6667, 0.8333, 0.1799], ["C", 0.5, 1.0, 0.1799], ["C", 0.6667, 0.3333, 0.1799], ["C", 0.8333, 0.6667, 0.1799], ["C", 0.8333, 0.1667, 0.1799], ["Si", 1.0, 0.5, 0.2216], ["Si", 0.1667, 0.8333, 0.2216], ["Si", 0.0, 0.0, 0.2216], ["Si", 0.1667, 0.3333, 0.2216], ["Si", 0.3333, 0.6667, 0.2216], ["Si", 0.3333, 0.1667, 0.2216], ["Si", 0.5, 0.5, 0.2216], ["Si", 0.6667, 0.8333, 0.2216], ["Si", 0.5, 1.0, 0.2216], ["Si", 0.6667, 0.3333, 0.2216], ["Si", 0.8333, 0.6667, 0.2216], ["Si", 0.8333, 0.1667, 0.2216], ["C", 0.1667, 0.6667, 0.2355], ["C", 0.3333, 0.0, 0.2355], ["C", 0.1667, 0.1667, 0.2355], ["C", 0.3333, 0.5, 0.2355], ["C", 0.5, 0.8333, 0.2355], ["C", 0.5, 0.3333, 0.2355], ["C", 0.6667, 0.6667, 0.2355], ["C", 0.8333, 0.0, 0.2355], ["C", 0.6667, 0.1667, 0.2355], ["C", 0.8333, 0.5, 0.2355], ["C", 0.0, 0.8333, 0.2355], ["C", 0.0, 0.3333, 0.2355], ["H", 0.1667, 0.6667, 0.259], ["H", 0.3333, 0.0, 0.259], ["H", 0.1667, 0.1667, 0.259], ["H", 0.3333, 0.5, 0.259], ["H", 0.5, 0.8333, 0.259], ["H", 0.5, 0.3333, 0.259], ["H", 0.6667, 0.6667, 0.259], ["H", 0.8333, 0.0, 0.259], ["H", 0.6667, 0.1667, 0.259], ["H", 0.8333, 0.5, 0.259], ["H", 0.0, 0.8333, 0.259], ["H", 0.0, 0.3333, 0.259], ["O", 0.1408, 0.8168, 0.9632], ["Al", 0.2048, 0.4305, 0.7079], ["O", 0.6774, 0.5231, 0.6849], ["Al", 0.7026, 0.3594, 0.8931], ["O", 0.8196, 0.4826, 0.8093], ["O", 0.0507, 0.6976, 0.6902], ["O", 0.9531, 0.7936, 0.9091], ["O", 0.479, 0.1574, 0.7346], ["O", 0.2556, 0.6141, 0.7891], ["O", 0.7857, 0.5357, 0.8762], ["O", 0.4723, 0.2712, 0.6837], ["O", 0.8518, 0.3867, 0.9153], ["O", 0.8463, 0.7287, 0.7864], ["O", 0.3382, 0.191, 0.9648], ["Al", 0.8596, 0.4791, 0.8468], ["O", 0.6518, 0.6521, 0.9096], ["O", 0.765, 0.1805, 0.8058], ["Al", 0.3304, 0.9739, 0.661], ["O", 0.7586, 0.5407, 0.7355], ["Al", 0.3866, 0.5564, 0.7779], ["O", 0.5581, 0.2633, 0.7918], ["O", 0.7581, 0.3036, 0.7481], ["O", 0.3478, 0.3737, 0.7883], ["O", 0.2246, 0.1629, 0.9127], ["O", 0.6317, 0.0119, 0.7264], ["Al", 0.4676, 0.6681, 0.835], ["Al", 0.7372, 0.1491, 0.8433], ["O", 0.0758, 0.1977, 0.8183], ["O", 0.2017, 0.2807, 0.6917], ["Ta", 0.6342, 0.3635, 0.7184], ["O", 0.8266, 0.1739, 0.6379], ["O", 0.8267, 0.1948, 0.9656], ["Al", 0.1222, 0.6361, 0.6647], ["O", 0.5284, 0.4906, 0.9628], ["O", 0.7124, 0.2571, 0.692], ["O", 0.8913, 0.1144, 0.7561], ["Ta", 0.9899, 0.3626, 0.9337], ["O", 0.9671, 0.1775, 0.9187], ["O", 0.6374, 0.7096, 0.8492], ["Al", 0.9888, 0.1729, 0.6578], ["O", 0.3496, 0.2697, 0.8482], ["O", 0.6667, 0.3295, 0.6371], ["O", 0.6839, 0.8278, 0.6388], ["O", 0.0155, 0.9917, 0.9616], ["O", 0.3983, 0.7911, 0.9022], ["O", 0.2896, 0.5119, 0.743], ["Ta", 0.4113, 0.2446, 0.7683], ["Al", 0.2131, 0.6943, 0.8202], ["Al", 0.9604, 0.0561, 0.8458], ["O", 0.5369, 0.3008, 0.91], ["O", 0.1944, 0.8274, 0.6397], ["Al", 0.2592, 0.3307, 0.8243], ["O", 0.6259, 0.9936, 0.8626], ["O", 0.8377, 0.9693, 0.8149], ["O", 0.895, 0.1399, 0.6908], ["O", 0.1334, 0.3181, 0.6387], ["O", 0.8817, 0.7505, 0.8397], ["O", 0.841, 0.9335, 0.8807], ["Al", 0.745, 0.3198, 0.7877], ["O", 0.8299, 0.6841, 0.9636], ["Al", 0.1008, 0.155, 0.9381], ["O", 0.3353, 0.6644, 0.9634], ["Al", 0.2835, 0.1899, 0.6779], ["Al", 0.6858, 0.1895, 0.6562], ["O", 0.1335, 0.301, 0.9631], ["Ta", 0.0985, 0.5014, 0.7597], ["O", 0.3793, 0.7772, 0.8398], ["O", 0.8143, 0.6668, 0.6385], ["O", 0.3127, 0.5026, 0.8361], ["O", 0.5077, 0.4947, 0.6382], ["O", 0.0316, 0.3838, 0.724], ["O", 0.5466, 0.6834, 0.7975], ["Al", 0.1908, 0.8886, 0.7658], ["Al", 0.7445, 0.7732, 0.8132], ["O", 0.7346, 0.2992, 0.8587], ["Al", 0.7935, 0.0649, 0.892], ["Al", 0.9981, 0.8201, 0.9454], ["Al", 0.4932, 0.3143, 0.9456], ["O", 0.9971, 0.0283, 0.6403], ["O", 0.1603, 0.5003, 0.9162], ["Al", 0.442, 0.8978, 0.8714], ["O", 0.2158, 0.0058, 0.6874], ["O", 0.0033, 0.3553, 0.7851], ["Al", 0.5749, 0.402, 0.6574], ["O", 0.3609, 0.0066, 0.8722], ["O", 0.3485, 0.6973, 0.6395], ["Ta", 0.2765, 0.1217, 0.8753], ["O", 0.098, 0.0218, 0.8589], ["O", 0.555, 0.7118, 0.688], ["O", 0.0436, 0.605, 0.8391], ["O", 0.3181, 0.8629, 0.7482], ["Al", 0.0517, 0.8507, 0.7008], ["O", 0.3204, 0.1425, 0.6399], ["O", 0.0086, 0.4889, 0.9657], ["Al", 0.6555, 0.1398, 0.9478], ["Al", 0.4532, 0.9782, 0.7253], ["Ta", 0.7986, 0.7343, 0.88], ["Al", 0.4111, 0.7327, 0.6765], ["Al", 0.9572, 0.6882, 0.8117], ["O", 0.0109, 0.5117, 0.6387], ["Al", 0.8947, 0.6837, 0.753], ["O", 0.8802, 0.8366, 0.6919], ["O", 0.1463, 0.803, 0.8016], ["O", 0.2368, 0.5851, 0.6869], ["Ta", 0.7199, 0.7187, 0.6701], ["O", 0.6835, 0.1061, 0.9132], ["O", 0.5136, 0.0401, 0.6399], ["Al", 0.9194, 0.153, 0.7942], ["O", 0.4028, 0.8961, 0.6875], ["O", 0.0038, 0.6059, 0.763], ["O", 0.0424, 0.8466, 0.74], ["O", 0.5085, 0.0017, 0.9653], ["Al", 0.3012, 0.6675, 0.927], ["O", 0.6376, 0.2971, 0.9641], ["O", 0.8969, 0.1731, 0.8608], ["O", 0.2452, 0.0704, 0.7736], ["Al", 0.6621, 0.6654, 0.9469], ["O", 0.4838, 0.3876, 0.7376], ["O", 0.6585, 0.8086, 0.9638], ["Ta", 0.8171, 0.1709, 0.7254]]}, "definitions": "The barrier for holes is the channel's valence edge less the insulator's, and that for electrons is the insulator's conduction edge less the channel's. By our own rule, the glass's valence edge passes over one filled level for every 20 anions, which in oxides usually puts it 0.2 to 0.7 eV under the highest, and with nitrogen can put it further. Its conduction edge passes over up to as many empty levels that are spread over fewer than ten atoms.", "run_times": ["r²SCAN and HSE06 on the channel's crystal (8 atoms): 8 s on 16 vCPUs (Intel Xeon).", "melt, quench and vibrations of the glass with PET-MAD, 6 runs (119 atoms): 1,177 to 2,408 s each on 4 vCPUs (AMD EPYC, Intel Xeon).", "r²SCAN relaxation of the glass in the DFT code, 6 runs (119 atoms): 113 to 443 s each on 16 vCPUs (AMD EPYC, Intel Xeon).", "levels of the glass in the DFT code, once with HSE06 and twice with dielectric-dependent PBE0, 6 runs (119 atoms): 193 to 352 s each on 16 vCPUs (AMD EPYC, Intel Xeon).", "melt and quench of the insulator on the channel with PET-MAD, 10 runs (288 atoms): 744 to 1,725 s each on 16 vCPUs (AMD EPYC, Intel Xeon).", "r²SCAN relaxation of the stack in the DFT code, 10 runs (384 atoms): 143 to 605 s each on 16 vCPUs (AMD EPYC, Intel Xeon)."]}